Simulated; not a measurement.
{"formula": "Ba6SnTe3I2", "space_group": "C2/m", "property": "orbital make-up of the electronic states", "method": {"name": "r²SCAN+rVV10, with Löwdin's projections of the states", "program": "our DFT code", "known_error": "In our tests on 61 crystals, our DFT code and VASP agreed within 0.05 eV on a centre and 1 point on a share nine times in ten, but another choice of orbitals often changes a share by 10 to 60% of itself, and typically moves a centre by 0.1 eV, or by 0.3 for an early metal's d and 0.7 for a metal's p."}, "notes": ["Our DFT code projects the states on free atoms' orbitals, made orthogonal by Löwdin's method, and our own script averages over energy, so counts and shares are approximate.", "A shell's centre is the mean energy of the middle 80% of its filled states, over all its element's atoms, and its marks are the means around their 10% and 90% points. Its count includes its share of the bonds, so a formally empty shell has one too.", "Energies are from the valence-band top, and states are counted down to −17 eV. A shell may have gaps between its marks, so its centre is a mean and needn't be a level. Weight in a distant band can pull a mark far out, and the centre too.", "The shares of the highest filled and the lowest empty state are means over any states that are degenerate with them. Those within 0.3 eV can differ, since a flatter band nearby can outweigh that state.", "The rest of the states lies in shells that aren't named, such as most elements' outer s, or in no orbital, as between the atoms. Most metals' empty p shells aren't projected on, so their neighbours' counts and shares take in part of that weight.", "The empty d shell of Ba is projected on for the shares, and not for the counts.", "The d shell of Ba is wide enough to take in part of the neighbours' states, so its weight in the filled states can be too high.", "These states are calculated without spin–orbit coupling, which would split Ba 5p, I 5p, Sn 5p and Te 5p."], "caution": "The crystal's structure or ground state is in some doubt; see the notes after the results.", "structure": {"cell": {"a": 8.685, "b": 14.979, "c": 8.633, "beta": 109.33}, "sites": [["Ba", "4i", 0.2269, 0, 0.7412], ["Ba", "8j", 0.2427, 0.1575, 0.2555], ["Sn", "2a", 0, 0, 0], ["Te", "2d", 0, 0.5, 0.5], ["Te", "4h", 0, 0.1744, 0.5], ["I", "4g", 0, 0.3349, 0]], "relaxed_in": "r²SCAN+rVV10", "starting_structure": "a calculated one from the Alexandria database"}, "values": {"filled_shells": {"Ba 5p": {"electrons_per_atom": 6.0, "centre_eV": -14.1, "lower_mark_eV": -14.4, "upper_mark_eV": -13.8}, "Sn 5s": {"electrons_per_atom": 1.7, "centre_eV": -5.74, "lower_mark_eV": -5.8, "upper_mark_eV": -5.4}, "Sn 5p": {"electrons_per_atom": 4.6, "centre_eV": -0.23, "lower_mark_eV": -1.1, "upper_mark_eV": -0.1}, "Te 5s": {"electrons_per_atom": 1.9, "centre_eV": -10.92, "lower_mark_eV": -11.8, "upper_mark_eV": -10.9}, "Te 5p": {"electrons_per_atom": 5.4, "centre_eV": -2.62, "lower_mark_eV": -3.1, "upper_mark_eV": -2.3}, "I 5p": {"electrons_per_atom": 5.7, "centre_eV": -4.62, "lower_mark_eV": -4.8, "upper_mark_eV": -4.3}}, "shares_within_0.3_eV_of_the_valence_band_top_percent": {"Sn 5p": 52, "Ba 5d": 35, "Te 5p": 4, "I 5p": 1, "the rest": 8}, "shares_within_0.3_eV_of_the_conduction_band_bottom_percent": {"Ba 5d": 91, "Sn 5p": 3, "Te 5p": 1, "I 5p": 1, "the rest": 4}, "shares_of_the_highest_filled_state_percent": {"Sn 5p": 53, "Ba 5d": 33, "Te 5p": 9, "the rest": 5}, "shares_of_the_lowest_empty_state_percent": {"Ba 5d": 97, "the rest": 3}}, "ground_state": {"method": "r²SCAN+rVV10", "program": "our DFT code", "energy_above_hull_meV_per_atom": 4, "magnetic_order": "none"}, "notes_on_the_results": {"notes": ["The highest energy at which Ba 5p holds most of the states is −13.72 eV, and the next band begins 2.70 eV above that.", "The remaining notes are on the crystal's structure and ground state.", "In r²SCAN+rVV10, a gap as narrow as this crystal's is often half the real one, or less."]}, "run_times": {"this_property": ["Our DFT code, r²SCAN+rVV10 single point with density of states, 2 runs (12 atoms, 4×4×4 k-mesh, 448-point k-mesh for the density of states): 74 s to 2.6 min each on 16 vCPUs (Intel Xeon).", "Of these, the runs added for the analysis of the shells (methods run: r²SCAN+rVV10) used 42 vCPU-minutes.", "Of these, the runs added for the analysis of the band edges (methods run: r²SCAN+rVV10) used 20 vCPU-minutes.", "A calculation may also rest on runs that weren't added for it."]}}